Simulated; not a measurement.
{"formula": "Ir3Zn2", "space_group": "R-3m", "property": "Mössbauer parameters", "of": {"nucleus": "193Ir"}, "method": {"name": "r²SCAN", "program": "dft", "known_error": "These runs use's own PAW data, which differ from the ground state's."}, "notes": ["Spin–orbit coupling is left out, which can move the gradients at and beside Ir. In our tests it moved some heavy elements' by next to nothing, and Bi's in Bi₂Se₃ by over half."], "caution": "Some of these results are doubtful; see the notes after them.", "structure": {"cell": {"a": 2.746, "c": 31.96}, "sites": [["Ir", "3a", 0, 0, 0], ["Ir", "6c", 0, 0, 0.2008], ["Zn", "6c", 0, 0, 0.3995]], "relaxed_in": "r²SCAN", "starting_structure": "a calculated one from the Alexandria database"}, "values": {"sites": {"Ir1": {"isomer_shift_mm_per_s": -0.18, "quadrupole_splitting_mm_per_s": 1.3, "Vzz_1e21_V_per_m2": 8.41, "asymmetry": 0, "Vzz_axis": "along c"}, "Ir2": {"isomer_shift_mm_per_s": -0.18, "quadrupole_splitting_mm_per_s": -0.56, "Vzz_1e21_V_per_m2": -3.64, "asymmetry": 0, "Vzz_axis": "along c"}}, "mean_isomer_shift_mm_per_s": -0.18}, "ground_state": {"method": "r²SCAN", "program": "dft", "energy_above_hull_meV_per_atom": 50, "magnetic_order": "none"}, "notes_on_the_results": {"notes": ["The parameters are for atoms at rest. Velocities are for the γ ray of 73 keV. The splitting has the sign of eQVzz, for the ground level's tabulated quadrupole moment Q of +751 mb (Stone, IAEA, INDC(NDS)-0833, 2021). A site's number counts its element's sites in the structure's order.", "At Ir1, a coarser mesh of k-points changes the quadrupole splitting by 0.14 mm/s.", "At Ir2, a coarser mesh of k-points changes the quadrupole splitting by 0.04 mm/s.", "By Löwdin's projections in the DFT code, Ir1's d orbitals hold 8.25 electrons, and dxy + dx²−y² − (dxz + dyz)/2 − dz² is −0.48, with z along the axis of Vzz; Ir2's d orbitals hold 8.05 electrons, and dxy + dx²−y² − (dxz + dyz)/2 − dz² is −0.19, with z along the axis of Vzz. These counts move charge from anions to cations, so they compare only between sites with like neighbours, and to about 0.03 electron. A positive imbalance makes Vzz more positive, but uneven p orbitals, which aren't counted, often outweigh it.", "The isomer shift is against Ir metal, from the density at the nucleus by a straight line that is fitted to the measured shifts of 7 sites. So few sites make the known error itself unsure, and five of them are complex ions, which we calculated in salts of our own choice."]}, "run_times": {"this_property": ["r²SCAN single point with electric field gradients (5 atoms, 6,534 k-points): 1.8 min on 4 vCPUs (Intel Xeon).", "r²SCAN single point with electric field gradients on a coarser k-mesh as a check (5 atoms, 2,738 k-points): 12 s on 4 vCPUs (Intel Xeon).", "r²SCAN single point (5 atoms, 1,568 k-points): 17 s on 4 vCPUs (AMD EPYC).", "Together these used 9.3 vCPU-minutes."]}}